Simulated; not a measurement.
{"formula": "CsMnI3", "space_group": "P6_3/mmc", "property": "band gap and magnetic moments under pressure", "method": {"name": "r²SCAN+U+rVV10 (U = 1.7 eV on Mn), from cells of slightly less and more volume with the shape and atoms relaxed, at 0 K", "program": "dft", "known_error": "In our tests of r²SCAN on nine mostly stiff crystals without moments, the gap's dE/d ln V was on average 1.0 eV from the measured one and its dE/dP 7 meV per GPa, though a soft crystal's error per GPa can be many times that, and those tests say nothing of a magnet's slopes."}, "notes": ["The slopes leave out spin–orbit coupling, which can change them.", "The remaining notes are on the crystal's structure and ground state.", "In our tests on five chlorides and bromides, the gap in r²SCAN with a U was up to 1.5 eV too narrow.", "With spin–orbit coupling a gap in r²SCAN+U+rVV10 is usually too narrow, so it needn't be nearer the real one than the gap without.", "r²SCAN+U+rVV10 can choose the wrong magnetic order, or give one to a crystal that really has none."], "caution": "The crystal's structure or ground state is in some doubt; see the notes after the results.", "values": {"gap_slope_with_pressure_meV_per_GPa": -130, "gap_slope_with_log_volume_eV": 2.04, "least_direct_gap_slope_with_log_volume_eV": 1.85, "log_moment_slope_with_log_volume": 0.06, "hydrostatic_bulk_modulus_GPa": 15.6}, "structure": {"cell": {"a": 8.157, "c": 6.883}, "sites": [["Cs", "2c", "1/3", "2/3", 0.25], ["Mn", "2a", 0, 0, 0], ["I", "6h", 0.8341, 0.6682, 0.25]], "relaxed_in": "r²SCAN+U+rVV10 (U = 1.7 eV on Mn)", "starting_structure": "a measured one from the Crystallography Open Database"}, "ground_state": {"method": "r²SCAN+U+rVV10", "program": "dft", "energy_above_hull_meV_per_atom": 0, "band_gap_eV": 3.3, "band_gap_with_spin_orbit_eV": 3.12, "magnetic_order": "antiferromagnetic"}, "notes_on_the_results": {"notes": ["With 2% less and more volume (steps of 0.02 in ln V), and the shape and atoms relaxed, in the same magnetic order, the pressure changes by +0.33 and −0.29 GPa, which is a bulk modulus of 15.6 GPa. Each 1% of volume changes a by 0.33% and c by 0.33%.", "The r²SCAN+U+rVV10 gap changes by −42 meV when squeezed and by +40 meV when stretched, so dE/d ln V is 2.04 eV and dE/dP is −130.3 meV per GPa.", "The least direct gap changes by −38 meV when squeezed and by +36 meV when stretched, so its dE/d ln V is 1.85 eV and its dE/dP is −118.1 meV per GPa.", "The integral of the spin density's size, which is 0.98 μB per atom, changes by −0.13% when squeezed and by +0.12% when stretched, so d ln m/d ln V is 0.06.", "The remaining notes are on the crystal's structure and ground state.", "The ground state's band edges weren't searched for again with spin–orbit coupling, so its gap with that may be too wide."]}, "run_times": {"this_property": ["r²SCAN+U+rVV10 relaxation in a fixed cell, 8 runs (20 atoms, 48 k-points, spin-polarised): from 21 s (1 step) to 91 s (3 steps) on 16 vCPUs, summing to 5.5 min.", "r²SCAN+U+rVV10 single point with band energies, 3 runs (20 atoms, 48 k-points, bands at 35 k-points, spin-polarised): 28 to 45 s each on 16 vCPUs (AMD EPYC), summing to 1.9 min.", "Together these used 2.0 vCPU-hours."]}}